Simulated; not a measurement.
{"formula": "LaTcO4Cl", "space_group": "C2/m", "property": "Bader charges", "method": {"name": "r²SCAN, with Bader's analysis of the density", "program": "our DFT code", "known_error": "In our tests on over 100 crystals, our DFT code's and VASP's mean charges of an element differed by 0.01 e in the median, and by about 0.3 e at most, in perchlorates, where our DFT code's match a calculation with all the electrons."}, "notes": ["Sites are numbered by element in the order of the structure's list, and are given only where an element's atoms differ by 0.05 e or more.", "A Bader charge is not an oxidation state: in a salt it's usually smaller, and in an alloy it also counts how the atoms share the space.", "Our own script averages the atoms' charges, and gives any maximum of the density on a bond between two like atoms of a non-metal or metalloid to those atoms.", "The remaining notes are on the crystal's structure and ground state.", "r²SCAN can choose the wrong magnetic order, or give one to a crystal that really has none."], "caution": "The crystal's structure or ground state is in some doubt; see the notes after the results.", "values": {"mean_charges_e": {"La": 2.25, "Tc": 2.44, "O": -0.99, "Cl": -0.73}, "charges_of_unlike_sites_e": {"O1": -0.92, "O2": -0.93, "O3": -1.06}, "mean_basin_volumes_Å3": {"La": 18.5, "Tc": 12.6, "O": 16.9, "Cl": 33.0}}, "structure": {"cell": {"a": 10.651, "b": 7.426, "c": 7.036, "beta": 103.69}, "sites": [["La", "4i", 0.2195, 0, 0.1104], ["Tc", "4i", 0.3678, 0, 0.7215], ["O", "4i", 0.2828, 0, 0.4807], ["O", "4i", 0.466, 0, 0.2234], ["O", "8j", 0.1901, 0.3234, 0.1431], ["Cl", "4i", 0.0173, 0, 0.7616]], "relaxed_in": "r²SCAN", "starting_structure": "a calculated one from the Alexandria database"}, "ground_state": {"method": "r²SCAN", "program": "our DFT code", "energy_above_hull_meV_per_atom": 29, "magnetic_order": "antiferromagnetic", "kind_of_order_is_decided_in_this_method": false}, "notes_on_the_results": {"notes": ["The basins leave out 2% of the cell, where the density is under 0.001 electrons per bohr³.", "The remaining notes are on the crystal's structure and ground state.", "The magnetic order is undecided, since the lowest states are too close to rank with confidence.", "The gap depends on the order: in r²SCAN and on the same k-points, another state, with a net moment of 1.0 μB per formula unit, has a gap that is 0.17 eV narrower.", "Without a U, the gap in r²SCAN of a compound with moments on an open d shell can be several times too narrow."]}, "run_times": {"this_property": ["Our DFT code, r²SCAN single point with Bader charges (28 atoms, 98 k-points, spin-polarised): 1.8 min on 16 vCPUs (Intel Xeon)."]}}